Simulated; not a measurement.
{"formula": "KLiInI3", "space_group": "P2_1/m", "property": "orbital make-up of the electronic states", "method": {"name": "r²SCAN+rVV10, with Löwdin's projections of the states", "program": "our DFT code", "known_error": "In our tests on 61 crystals, our DFT code and VASP agreed within 0.05 eV on a centre and 1 point on a share nine times in ten, but another choice of orbitals often changes a share by 10 to 60% of itself, and typically moves a centre by 0.1 eV, or by 0.3 for an early metal's d and 0.7 for a metal's p."}, "notes": ["Our DFT code projects the states on free atoms' orbitals, made orthogonal by Löwdin's method, and our own script averages over energy, so counts and shares are approximate.", "A shell's centre is the mean energy of the middle 80% of its filled states, over all its element's atoms, and its marks are the means around their 10% and 90% points. Its count includes its share of the bonds, so a formally empty shell has one too.", "Energies are from the valence-band top, and states are counted down to −17 eV. A shell may have gaps between its marks, so its centre is a mean and needn't be a level. Weight in a distant band can pull a mark far out, and the centre too.", "The shares of the highest filled and the lowest empty state are means over any states that are degenerate with them. Those within 0.3 eV can differ, since a flatter band nearby can outweigh that state.", "The rest of the states lies in shells that aren't named, such as most elements' outer s, or in no orbital, as between the atoms. Most metals' empty p shells aren't projected on, so their neighbours' counts and shares take in part of that weight.", "These states are calculated without spin–orbit coupling, which would split I 5p and In 5p.", "The remaining notes are on the crystal's structure and ground state.", "The gap of a halide in r²SCAN+rVV10 is typically 25 to 35% too narrow, by our tests."], "structure": {"cell": {"a": 10.289, "b": 4.597, "c": 10.47, "beta": 94.49}, "sites": [["K", "2e", 0.1443, 0.25, 0.1919], ["Li", "2e", 0.0929, 0.25, 0.5921], ["In", "2e", 0.6262, 0.25, 0.1802], ["I", "2e", 0.118, 0.25, 0.8512], ["I", "2e", 0.6169, 0.25, 0.876], ["I", "2e", 0.8241, 0.25, 0.5263]], "relaxed_in": "r²SCAN+rVV10", "starting_structure": "a calculated one from the Alexandria database"}, "values": {"filled_shells": {"K 3p": {"electrons_per_atom": 6.0, "centre_eV": -13.57, "lower_mark_eV": -13.6, "upper_mark_eV": -13.5}, "In 5s": {"electrons_per_atom": 1.9, "centre_eV": -2.58, "lower_mark_eV": -4.2, "upper_mark_eV": -0.1}, "In 5p": {"electrons_per_atom": 1.0, "centre_eV": null, "lower_mark_eV": null, "upper_mark_eV": -0.9}, "I 5p": {"electrons_per_atom": 5.5, "centre_eV": -1.97, "lower_mark_eV": -3.1, "upper_mark_eV": -1.0}}, "shares_within_0.3_eV_of_the_valence_band_top_percent": {"I 5p": 56, "In 5s": 37, "In 5p": 5, "the rest": 2}, "shares_within_0.3_eV_of_the_conduction_band_bottom_percent": {"In 5p": 73, "I 5p": 9, "In 5s": 1, "the rest": 17}, "shares_of_the_highest_filled_state_percent": {"I 5p": 56, "In 5s": 37, "In 5p": 5, "the rest": 2}, "shares_of_the_lowest_empty_state_percent": {"In 5p": 72, "I 5p": 6, "In 5s": 2, "the rest": 21}}, "ground_state": {"method": "r²SCAN+rVV10", "program": "our DFT code", "energy_above_hull_meV_per_atom": 50, "magnetic_order": "none"}, "notes_on_the_results": {"notes": ["Part of In 5p lies far down, among the s bands, which pull its lower mark down to −11.9 eV, and can pull its centre too, which comes out at −3.29 eV, so neither is given as a value.", "The highest energy at which K 3p holds most of the states is −13.51 eV, and the next band begins 1.05 eV above that."]}, "run_times": {"this_property": ["Our DFT code, r²SCAN+rVV10 single point with density of states (12 atoms, 54 k-points, 432-point k-mesh for the density of states): 2.0 min on 16 vCPUs (Intel Xeon)."]}}